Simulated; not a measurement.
{"material": "amorphous Zr₇₀Sr₃₀ oxynitride with 20% N", "family": "amorphous high-κ oxides", "design": {"base": "Zr", "second": "Sr", "second_percent": 30, "third": null, "third_percent": 0, "fourth": null, "fourth_percent": 0, "nitrogen": 20}, "nominal_atomic_percent": {"N": 12.14, "O": 48.57, "Sr": 11.79, "Zr": 27.5}, "method": "One cell of this glass, which learned potentials quenched from the melt and DFT then relaxed. One cell's values scatter about the glass's. Springs kept the hot anions from pairing. So fast a quench leaves more disorder than a real glass has, and the composition may really crystallise or unmix. VASP then calculated the cells in r²SCAN+rVV10 at one k-point, without spin. A cell counts as relaxed if no force is over 0.15 eV/Å. A learned potential proposes how the ions follow a strain or a field, and directions in which it slides are pinned. That can leave one cell's modulus a fifth too high. The moduli are Voigt's averages, an upper bound. Neighbours are counted within 1.32 times the cation's usual distance to its three nearest anions, and their means are over the cations. The mean bond length averages each kind of bond's median. The formation energy is from the elements' crystals and molecules, whose runs had their own cutoff and k-meshes, with no correction. The electrons' responses are plain r²SCAN's. The spectrum is of independent electrons on a finer mesh, with the empty bands raised by HSE06's shift. Tauc's line is fitted where α is 30,000 to 200,000 per cm, and no gap is given where it ends well below the cells' lowest transitions. The index is at 633 nm, from ε∞ in a finite field, with that spectrum's dispersion.", "check_against_measurements": {"summary": "Against measurements on dense films and bulk glasses of oxides and oxynitrides, this method's mean error, and its root-mean-square error in a change, were: density 1% low and 5% (45 cases); Young's modulus 18% low and 21% (29 cases); index 1% high and 3% (34 cases); dielectric constant κ 3% low and 37% (76 cases); Tauc gap 13% low and 23% (31 cases, and 1 with no value). Over amorphous materials of all sorts, they were 1% high and 2% for 50 bond lengths, and 1% high and 13% for 53 coordination numbers. No formation energy or thermal conductivity was compared.", "properties": {"density": {"bar": "met", "least_change_taken_as_resolved": "12%"}, "Young's modulus": {"bar": "missed, with an error in a change of 21% (23% among films), against a bar of 11% and 64% for predicting no change", "least_change_taken_as_resolved": "26%"}, "refractive index": {"bar": "missed, with an error in a change of 4.1% among films, against a bar of 3.5% and 19% for predicting no change", "least_change_taken_as_resolved": "7%"}, "dielectric constant κ": {"bar": "missed, with an error in a change of 37% (45% among films), against a bar of 15% and 90% for predicting no change", "least_change_taken_as_resolved": "57%"}, "Tauc gap": {"bar": "missed, with an error in a change of 23%, against a bar of 9% and 39% for predicting no change", "least_change_taken_as_resolved": "26%"}, "mean bond length": {"bar": "missed, with an error in a change of 2.7% among films, against a bar of 2% and 22% for predicting no change", "least_change_taken_as_resolved": "4%"}, "mean coordination number": {"bar": "missed, with an error in a change of 13% (15% among films), against a bar of 10% and 69% for predicting no change", "least_change_taken_as_resolved": "17%"}}}, "known_limit": "In the comparison with measurements, five of nine films with much La or Zr had a calculated κ of 1.6 to 1.8 times the measured one, though two of LaLuO₃ had a third too little. So a rise in κ that comes from adding either may not be real.", "atoms_in_the_cell": {"N": 12, "O": 47, "Sr": 11, "Zr": 27}, "density_g_per_cm3": 5.191, "youngs_modulus_gpa": 104.525, "mean_coordination": 6.211, "mean_bond_length_angstrom": 2.305, "formation_energy_ev_per_atom": -3.128, "static_dielectric_constant": 22.136, "refractive_index": 2.208, "tauc_gap_ev": 3.589, "bulk_modulus_gpa": 97.116, "shear_modulus_gpa": 39.574, "electronic_dielectric_constant": 4.633, "hse06_gap_between_levels_at_gamma_ev": 3.721, "failures": [], "structure_from_the_learned_potential": {"cubic_cell_side_angstrom": 11.248, "positions_angstrom": {"N": [[9.58, 9.955, 4.621], [9.823, 4.148, 8.548], [0.478, 1.843, 7.964], [4.568, 10.293, 10.586], [0.037, 0.159, 10.894], [2.863, 2.806, 9.965], [6.339, 7.688, 10.525], [5.233, 4.672, 8.987], [9.572, 8.587, 9.775], [6.127, 9.518, 7.609], [5.415, 5.908, 3.272], [9.654, 1.503, 6.032]], "O": [[1.275, 0.169, 5.098], [8.973, 3.217, 1.494], [10.974, 4.846, 2.675], [6.478, 0.349, 1.48], [9.286, 0.154, 8.538], [3.211, 6.217, 10.128], [7.102, 7.787, 5.28], [6.419, 2.964, 2.708], [1.287, 7.808, 5.179], [2.936, 9.884, 3.522], [9.025, 1.105, 3.112], [7.364, 10.271, 10.172], [3.406, 8.649, 8.682], [0.593, 2.822, 4.814], [3.617, 3.011, 3.66], [2.117, 5.359, 3.985], [5.161, 2.674, 0.293], [0.663, 6.88, 8.937], [1.132, 4.563, 6.691], [7.368, 8.79, 2.094], [3.592, 10.653, 6.551], [8.583, 1.377, 10.979], [4.064, 8.253, 5.453], [4.013, 4.704, 6.385], [3.153, 2.226, 6.518], [2.147, 8.472, 0.097], [6.34, 2.992, 6.777], [0.39, 1.081, 2.467], [5.131, 1.261, 8.756], [5.589, 5.277, 0.58], [9.588, 6.839, 3.727], [2.483, 0.263, 9.051], [8.082, 5.993, 1.574], [10.076, 6.627, 6.517], [2.985, 0.918, 1.159], [6.478, 10.771, 4.378], [4.779, 8.322, 1.361], [3.087, 4.71, 1.289], [7.565, 3.776, 10.513], [0.676, 10.141, 7.121], [8.3, 4.322, 4.648], [8.874, 9.059, 7.142], [10.024, 5.831, 10.786], [0.762, 7.543, 2.307], [11.242, 2.889, 0.069], [7.835, 6.512, 8.464], [9.39, 10.43, 1.334]], "Sr": [[1.517, 3.198, 2.248], [7.668, 1.885, 8.595], [1.463, 10.244, 1.607], [1.033, 9.277, 9.331], [4.4, 0.657, 3.15], [7.462, 2.098, 4.847], [9.589, 7.814, 1.187], [3.36, 7.409, 3.161], [2.622, 6.482, 7.561], [1.164, 6.231, 0.166], [6.374, 5.439, 5.779]], "Zr": [[9.421, 10.543, 10.364], [9.096, 7.994, 5.419], [7.571, 8.555, 8.917], [6.209, 9.798, 0.463], [4.648, 3.094, 7.715], [10.798, 3.267, 6.898], [1.933, 0.729, 7.067], [9.984, 10.753, 6.83], [1.027, 1.714, 9.893], [6.293, 6.901, 1.718], [4.512, 10.408, 8.448], [8.222, 10.447, 3.151], [3.986, 1.164, 10.744], [7.092, 2.319, 0.914], [4.783, 4.22, 2.447], [3.938, 4.396, 10.649], [9.608, 3.953, 10.59], [2.499, 3.884, 5.323], [5.779, 9.251, 5.666], [0.393, 6.472, 3.871], [6.691, 5.614, 9.941], [10.072, 6.405, 8.546], [8.998, 4.81, 2.911], [10.134, 1.27, 1.176], [2.293, 9.509, 5.322], [10.862, 1.112, 4.376], [3.925, 8.102, 10.596]]}}, "structure_relaxed_by_dft": {"cubic_cell_side_angstrom": 11.162, "positions_angstrom": {"N": [[9.193, 9.586, 4.537], [9.565, 4.218, 8.31], [0.584, 2.123, 7.808], [4.335, 10.304, 10.588], [0.189, 0.234, 10.702], [3.196, 2.758, 9.896], [6.203, 7.939, 10.204], [5.411, 4.725, 9.036], [9.461, 8.495, 9.774], [6.062, 9.751, 7.422], [5.229, 6.001, 3.347], [9.498, 1.52, 5.94]], "O": [[0.509, 11.091, 5.014], [9.273, 3.276, 1.46], [10.509, 3.758, 4.071], [6.279, 0.633, 0.986], [9.412, 10.928, 8.233], [3.137, 6.188, 9.914], [6.828, 7.712, 5.335], [6.863, 3.416, 2.639], [1.155, 7.514, 4.947], [2.617, 9.703, 3.475], [8.863, 1.18, 3.016], [7.37, 10.407, 9.955], [3.374, 8.671, 8.65], [1.434, 2.208, 4.945], [4.215, 3.033, 3.959], [2.191, 5.032, 3.958], [5.285, 3.046, 0.57], [0.596, 6.907, 8.688], [1.03, 4.642, 6.236], [7.286, 8.879, 1.981], [3.526, 10.632, 6.136], [8.743, 1.627, 10.672], [3.811, 8.076, 5.607], [3.955, 4.65, 6.703], [3.402, 2.077, 6.613], [2.033, 8.233, 0.262], [6.319, 2.868, 6.934], [0.468, 1.245, 2.391], [5.237, 1.189, 8.943], [5.514, 5.682, 0.531], [9.519, 6.519, 3.725], [2.408, 0.275, 8.618], [7.944, 5.994, 1.705], [10.028, 6.164, 6.238], [3.19, 1.185, 1.431], [6.24, 10.726, 4.204], [4.71, 8.353, 1.327], [3.179, 4.767, 1.345], [7.566, 3.945, 10.615], [0.836, 9.886, 6.964], [7.905, 4.435, 4.848], [9.231, 8.531, 7.09], [9.783, 5.831, 10.505], [0.437, 6.018, 2.281], [0.242, 3.079, 10.996], [7.656, 6.624, 8.25], [9.326, 10.474, 1.253]], "Sr": [[1.35, 3.532, 2.164], [7.686, 1.437, 8.351], [1.791, 10.424, 1.358], [1.026, 9.269, 9.223], [3.934, 0.648, 3.709], [7.14, 2.148, 4.849], [9.649, 7.584, 1.341], [2.863, 7.117, 2.83], [2.617, 6.54, 7.424], [1.037, 6.04, 11.024], [6.279, 5.415, 6.3]], "Zr": [[9.442, 10.429, 10.234], [8.826, 7.655, 5.288], [7.499, 8.705, 8.665], [6.155, 9.749, 0.297], [4.653, 2.992, 7.951], [10.537, 3.443, 6.75], [1.758, 0.859, 6.656], [10.045, 10.476, 6.376], [1.287, 1.776, 9.664], [6.194, 7.007, 1.944], [4.309, 10.514, 8.395], [8.072, 10.422, 3.11], [4.38, 1.273, 11.05], [7.27, 2.501, 0.879], [4.872, 4.246, 2.494], [4.039, 4.512, 10.616], [9.591, 3.872, 10.315], [2.772, 3.743, 5.369], [5.494, 9.236, 5.58], [0.26, 5.774, 4.46], [6.787, 5.784, 9.961], [9.876, 6.562, 8.343], [8.681, 4.63, 3.086], [10.189, 1.279, 1.062], [2.09, 9.247, 5.298], [10.673, 1.581, 4.24], [3.868, 8.027, 10.542]]}}, "run_times": ["melt and quench on the learned potential PET-MAD-S 1.6 (with VASP's single points, to correct its pressure), 6 runs (97 to 102 atoms): 6,695 to 14,755 s each on 4 vCPUs (AMD EPYC).", "r²SCAN+rVV10 relaxation in VASP, 6 runs (97 to 102 atoms): 287 to 1,631 s each on 16 vCPUs (AMD EPYC, Intel Xeon).", "r²SCAN response to a field in VASP, 4 runs (97 to 102 atoms): 1,456 to 3,047 s each on 16 vCPUs (AMD EPYC, Intel Xeon).", "r²SCAN+rVV10 force constants in VASP, 4 runs (97 to 102 atoms): 453 to 1,046 s each on 16 vCPUs (AMD EPYC, Intel Xeon).", "r²SCAN+rVV10 elastic constants in VASP, 6 runs (97 to 102 atoms): 936 to 1,121 s each on 16 vCPUs (AMD EPYC, Intel Xeon).", "HSE06 levels in VASP, 4 runs (97 to 102 atoms): 264 to 392 s each on 16 vCPUs (AMD EPYC, Intel Xeon).", "r²SCAN optical spectrum in VASP, 4 runs (97 to 102 atoms): 677 to 1,105 s each on 16 vCPUs (AMD EPYC, Intel Xeon)."]}